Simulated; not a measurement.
{"material": "amorphous Si oxynitride with 23% N", "nominal_atomic_percent": {"N": 14.77, "O": 49.44, "Si": 35.79}, "how_its_cells_were_made": "The learned potential PET-MAD-S 1.6 cooled 6 melts of about 97 atoms (starting temperature 3800 to 4300 K) at 83 to 95 K/ps, with its pressure corrected to DFT's, to 45% of their starting temperature, and then to 300 K in a few ps. VASP, in r²SCAN+rVV10 without spin, then relaxed each glass's atoms and volume at 0 K. Springs kept the hot anions from pairing. So fast a quench leaves more disorder than a real glass has, and the composition may really crystallise or unmix.", "cells": 6, "density": {"method": "The volume that VASP's r²SCAN+rVV10 gave after the learned potential's quench.", "known_error": "It was 4% from the measured density (root mean square) in 45 oxide glasses and dense films.", "caution": "Some of these results are doubtful; see the notes after them.", "g_per_cm3": 2.48, "notes_on_the_results": {"caution": ["In cells 1 and 2, 6.9 to 8.5% of the volume lies over 2.2 Å from any atom, where another cell of this glass has 1%. Such holes can put the density, the conductivity and the dielectric constants far under a dense film's."]}}, "thermal_conductivity": {"method": "Calculated by the harmonic theory of Allen and Feldman, in r²SCAN+rVV10 without spin, by our plane-wave PAW DFT code. That relaxed each cell's atoms again at its volume, to 0.003 eV/Å, and found its force constants by perturbation theory, at 500 eV and Γ. They were interpolated to 4×4×4 wavevectors, with the long-ranged forces of the Born charges. A mode's diffusivity sums its couplings to the others by the heat flux, and we gave that sum's delta function a Gaussian's standard deviation of 1.5 to 1.7 meV, which is four spacings of the lower half of the modes. The modes have Bose–Einstein statistics, and the structure is frozen at every temperature. Anharmonicity, the long free paths of sound waves, any electrons' heat and a film's interfaces are left out.", "known_error": "It usually reads low, and it failed its check on films. For about 55 bulk oxide glasses at room temperature, it gave a median 0.8 of the measured value, and 0.65 to 1.1 for eight in ten. About a quarter of those were measured as diffusivities, which we multiplied by our own heat capacities. For 19 oxide and nitride films the median was 0.8 too, but that range was 0.5 to 1.6, and it predicted the changes between one laboratory's films no better than assuming none. In–Zn and In–Ga–Zn oxides read 0.45 to 0.75, and no oxide of Hf or Zr could be checked. Other temperatures are nearly unchecked, and the cold values can be much lower still, as Si₃N₄'s was at 100 K.", "numerical_tests": "In tests on three to fourteen oxide cells each, other k-points, a higher cutoff or HSE06 moved the value at 300 K by under 2%. Twice the atoms moved Al₂O₃'s by 2%, and SiO₂'s by −1 ± 8%. VASP's force constants, with our own sum, agreed within 3% in two cells.", "cautions": ["Some of these results are doubtful; see the notes after them."], "at_300_k_w_per_m_k": 1.0, "its_standard_error_over_the_cells": 0.04, "by_cell_at_300_k_w_per_m_k": {"1": 0.966, "2": 0.951, "3": 0.934, "4": 0.973, "5": 1.19, "6": 1.01}, "thermal_diffusivity_at_300_k_mm2_per_s": 0.562, "by_temperature_w_per_m_k": {"100 K": 0.442, "150 K": 0.651, "200 K": 0.803, "250 K": 0.917, "300 K": 1.0, "400 K": 1.12, "500 K": 1.2, "600 K": 1.25}, "notes_on_the_results": {"cautions": ["In cell 5, halving or doubling the Gaussian changes the value at 100 K by 11%."]}}, "minimum_thermal_conductivity": {"method": "Cahill and Pohl's formula, for comparison, with the speeds of sound from Voigt's averages of VASP's r²SCAN+rVV10 elastic constants. For those a learned potential proposed how the ions follow a strain.", "known_error": "For about 75 oxides and nitrides, the value at 300 K was a median 1.0 times the measured one, and 0.7 to 1.6 for eight in ten. Such cells' Young's moduli average about a fifth under the measured ones, so the speeds are probably a tenth low.", "longitudinal_and_transverse_speeds_km_per_s": [7.16, 4.16], "at_300_k_w_per_m_k": 1.2, "at_high_temperature_w_per_m_k": 1.5}, "thermodynamics": {"method": "Our harmonic sums over the same r²SCAN+rVV10 modes of our DFT code, at constant volume.", "known_error": "They weren't checked against measurements. They leave out anharmonicity, expansion, the glass transition and the configurational entropy.", "heat_capacity_j_per_g_k": {"100 K": 0.226, "150 K": 0.378, "200 K": 0.51, "250 K": 0.623, "300 K": 0.719, "400 K": 0.866, "500 K": 0.966, "600 K": 1.03}, "vibrational_entropy_at_300_k_j_per_k_and_mole_of_atoms": 12.5, "zero_point_energy_mev_per_atom": 107.0}, "vibrations": {"method": "Our sums over the same harmonic r²SCAN+rVV10 modes and Allen–Feldman diffusivities of our DFT code, with the cells pooled. A participation ratio is 1 where all atoms share a mode's energy equally.", "known_error": "They weren't checked against measurements. In four cells of various glasses, VASP's wavenumbers agreed within about 5 cm⁻¹ (root mean square). So small a cell describes the lowest band poorly, and overstates a localised mode's participation ratio.", "columns": ["per cent of the modes", "their mean diffusivity in mm²/s", "per cent of the conductivity at 300 K", "their mean participation ratio at Γ", "per cent of the infrared intensity at Γ, by the Born charges of every cell"], "by_wavenumber_per_cm": {"0 to 100": [3.6, 1.175, 12.7, 0.41, 0.0], "100 to 200": [10.3, 0.821, 24.9, 0.49, 0.2], "200 to 300": [12.2, 0.65, 21.6, 0.48, 1.0], "300 to 400": [13.4, 0.529, 17.4, 0.49, 4.0], "400 to 500": [11.7, 0.398, 10.0, 0.46, 8.7], "500 to 600": [5.9, 0.356, 3.8, 0.42, 3.4], "600 to 700": [5.7, 0.388, 3.2, 0.35, 2.8], "700 to 800": [7.9, 0.309, 2.8, 0.33, 5.7], "800 to 900": [7.2, 0.178, 1.2, 0.25, 13.8], "900 to 1000": [6.5, 0.155, 0.7, 0.15, 23.4], "1000 to 1100": [7.2, 0.231, 0.9, 0.21, 23.2], "1100 to 1200": [6.1, 0.277, 0.7, 0.19, 10.1], "1200 to 1300": [1.8, 0.178, 0.1, 0.08, 2.3], "1300 to 1400": [0.4, 0.078, 0.0, 0.02, 1.0], "1400 to 1500": [0.1, 0.075, 0.0, 0.02, 0.4]}}, "dielectric_response": {"method": "Perturbation theory in r²SCAN+rVV10 by our DFT code, on a shifted 2×2×2 mesh, with the ions' part from the harmonic modes at Γ. One soft mode can dominate that part in a cell, so these are medians over every cell.", "known_error": "These weren't themselves checked against measurements. In 356 oxide cells both constants were a median 2% above those of a method in VASP, whose static constant erred by about 25% against measured oxides. That one was 1.6 to 1.8 times too high for five of nine films with much La or Zr, and only 0.4 to 0.6 of the four highest measured constants, those of Nb₂O₅, SrTa₂O₆, LaLuO₃ and a bismuth borate.", "electronic_dielectric_constant": 2.55, "static_dielectric_constant": 4.84, "mean_born_charges_e": {"N": -1.99, "O": -1.7, "Si": 3.17}}, "run_times": ["r²SCAN+rVV10 relaxation, perturbation theory with a field and Allen–Feldman sums in our DFT code, 6 runs (95 to 103 atoms): 253 to 431 s each on 16 vCPUs (AMD EPYC)."]}